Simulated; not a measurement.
{"formula": "ScSn5", "space_group": "Cmmm", "property": "plasma frequency and Fermi velocity", "method": {"name": "r²SCAN", "program": "The DFT code and BoltzTraP2 26.3.1", "known_error": "In our tests on 28 metals, its plasma frequencies missed the measured ones by 13% in the median and were mostly too high, most of all in the magnets Fe and FeSn, at 1.7 and 2.6 times the measured."}, "notes": ["BoltzTraP2 interpolated the bands from 4367 irreducible k-points. The sums over the Fermi surface are at 300 K, without spin–orbit coupling. The plasma frequency is Drude's, unscreened. All electrons are taken to have one mean free path λ, which isn't calculated. Correlations that make electrons heavier are left out.", "The remaining notes are on the crystal's structure and ground state.", "r²SCAN puts grey tin, the reference for Sn, about 0.1 eV per atom too far below white tin, the metal (against the real difference in Mehl et al., arXiv:2010.07168). So a metal's formation energy can be about 0.1 eV too high for each Sn atom, as our fit to measured intermetallics also finds, with a wide scatter. That changes its energy above the hull only where elemental Sn is a competing phase."], "caution": "The crystal's structure or ground state is in some doubt; see the notes after the results.", "structure": {"cell": {"a": 4.325, "b": 15.777, "c": 4.504}, "sites": [["Sc", "2a", 0, 0, 0], ["Sn", "2c", 0.5, 0, 0.5], ["Sn", "4i", 0, 0.3486, 0], ["Sn", "4j", 0, 0.1644, 0.5]], "relaxed_in": "r²SCAN", "starting_structure": "a calculated one from the Alexandria database"}, "values": {"plasma_frequency_eV": 6.46, "rms_fermi_velocity_1e5_m_per_s": 8.45, "resistivity_times_mean_free_path_1e-16_ohm_m2": 10.7, "lowest_plasma_frequency_eV": 5.9, "highest_plasma_frequency_eV": 7.14, "resistivity_times_mean_free_path_along_best_axis_1e-16_ohm_m2": 8.84, "resistivity_times_mean_free_path_along_worst_axis_1e-16_ohm_m2": 12.3}, "ground_state": {"method": "r²SCAN", "program": "dft", "energy_above_hull_meV_per_atom": 173, "magnetic_order": "none"}, "notes_on_the_results": {"notes": ["The plasma frequency is 7.14 eV along c, 6.26 along a and 5.90 along b, with a root mean square of 6.46. On their own k-mesh, these sums have 0.57 states per eV and atom at the Fermi level.", "The resistivity times λ is 8.84 × 10⁻¹⁶ Ω m² along c, 11.5 along a and 12.3 along b, with a harmonic mean of 10.7.", "The remaining notes are on the crystal's structure and ground state.", "Started from a learned potential's guess instead, DFT relaxes the crystal into another form, with space group Cmmm and 26.25 Å³ per atom, which is 9 meV per atom lower, and which the energy above the hull doesn't count."]}, "run_times": {"this_property": ["r²SCAN single point with band energies (6 atoms, 280 k-points, bands at 96 k-points): 22 s on 4 vCPUs (Intel Xeon).", "r²SCAN single point with band energies, 9 runs (6 atoms, 280 k-points): from 6 s (bands at 240 k-points) to 23 s (bands at 2,183 k-points) on 16 vCPUs, summing to 1.9 min.", "BoltzTraP2, band interpolation and Boltzmann transport, 4 runs (6 atoms, 5 bands): from 12 s (96 irreducible k-points) to 26 s (1,625 irreducible k-points) on 4 vCPUs (Intel Xeon), summing to 64 s.", "BoltzTraP2, band interpolation and Boltzmann transport (6 atoms, 5 bands, 4,367 irreducible k-points): 65 s on 32 vCPUs (Intel Xeon).", "Together these used 72 vCPU-minutes."]}}